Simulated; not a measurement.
{"formula": "Ta2Fe21B6", "space_group": "Fm-3m", "property": "relaxed structure and formation energy", "method": {"name": "r²SCAN", "program": "dft", "known_error": "On magnetic metals in our tests, it missed measured formation enthalpies by 0.08 eV per atom and volumes by 2% on average. Its competing phases and elements may have used any of our builds. Put on one zero, their energies agreed within 0.13 meV per atom in nine of ten, but about one magnetic run in fifty ended in another state."}, "notes": ["A learned potential took the relaxation's first steps, and DFT finished it. No distortion of lower symmetry was looked for, except any that an order of spins or orbitals brings, so the crystal may be unstable against one.", "The values with spin–orbit coupling rest on a further run, with no atom moved and the spins started along c. All the others leave it out.", "The hull is built from a list of measured and predicted phases of these elements, in the same method. Most of those were relaxed by a learned potential and then loosely by DFT, which in a few left the potential's cell as it was.", "In our tests the cohesive energies of 22 transition metals missed by 0.4 eV per atom on average, and a compound carries its elements' errors in proportion.", "The states at the Fermi level are averaged over about 0.1 eV.", "A label such as Fe1 counts that element's sites, in the structure's order.", "The formation energy is relative to bcc Ta, ferromagnetic bcc Fe and α-rhombohedral B.", "Our list of phases has no other structure of this formula, so none was compared.", "r²SCAN puts the magnetic metals Cr, Fe and Co too low in energy beside many of their compounds, so one that has been made can seem unstable, most of all where that element is among its competing phases. In our tests, the formation energies of CoSb, Co₂P, Zr₂Co, HfCo₂, FeGe, FeSi and Cr₃Si lay about 0.1 to 0.2 eV per atom above measured ones, but those of Pt's alloys with Cr or Fe (CrPt₃, FePt, FePt₃ and Fe₃Pt) lay about as far below.", "r²SCAN can give a metal moments that are too large, or that the real one lacks, and can choose the wrong order."], "structure": {"cell": {"a": 10.711}, "sites": [["Ta", "8c", 0.25, 0.25, 0.25], ["Fe", "4a", 0, 0, 0], ["Fe", "32f", 0.3846, 0.3846, 0.3846], ["Fe", "48h", 0, 0.172, 0.172], ["B", "24e", 0.2742, 0, 0]], "relaxed_in": "r²SCAN", "before_relaxation": {"source": "a calculated one from the Alexandria database", "space_group": "Fm-3m", "cell": {"a": 10.659}, "sites": [["Ta", "8c", 0.25, 0.25, 0.25], ["Fe", "4a", 0, 0, 0], ["Fe", "32f", 0.3842, 0.3842, 0.3842], ["Fe", "48h", 0, 0.171, 0.171], ["B", "24e", 0.2741, 0, 0]]}}, "values": {"formation_energy_eV_per_atom": -0.173, "energy_above_hull_meV_per_atom": 51, "cohesive_energy_eV_per_atom": 5.38, "band_gap_eV": 0.0, "states_at_fermi_level_per_eV_per_atom": 0.68, "unenhanced_sommerfeld_coefficient_mJ_per_K2_per_mol_of_atoms": 1.6, "density_g_per_cm3": 8.64, "volume_Å3_per_atom": 10.59, "magnetic_order": "ferrimagnetic", "kind_of_order_is_decided_in_this_method": true, "net_moment_μB_per_formula_unit": 47.12, "formation_energy_with_spin_orbit_eV_per_atom": -0.175, "band_gap_with_spin_orbit_eV": 0.0, "states_at_fermi_level_with_spin_orbit_per_eV_per_atom": 0.65, "dimensions_of_bonding": 3, "is_polar": false, "nearest_neighbours_Å": {"Fe–B": 2.11, "Fe–Fe": 2.36, "Ta–Fe": 2.5}, "neighbours": {"Ta": "16 Fe (4 at 2.50 and 12 at 2.93 Å)", "Fe1": "12 Fe at 2.61 Å", "Fe2": "3 B at 2.11 Å, 9 Fe (3 at 2.47 and 6 at 2.66 Å) and 1 Ta at 2.50 Å", "Fe3": "2 B at 2.14 Å (151° apart), 10 Fe (1 at 2.36, 5 at 2.61 and 4 at 2.66 Å) and 2 Ta at 2.93 Å", "B": "8 Fe (4 at 2.11 and 4 at 2.14 Å) [BFe₈ square antiprism]"}, "lowest_mixture_of_other_formulas": [{"formula": "Fe2B", "space_group": "I4/mcm", "share_of_atoms": 0.414, "formation_energy_eV_per_atom": -0.243, "structure_is_from": "the Materials Project"}, {"formula": "Fe", "share_of_atoms": 0.414}, {"formula": "Ta2FeB2", "space_group": "P4/mbm", "share_of_atoms": 0.172, "formation_energy_eV_per_atom": -0.717}], "energy_above_that_mixture_meV_per_atom": 51}, "run_times": {"relaxation_and_ground_state": ["The learned potential PET-OMat, first guess at the structure, which DFT may not use (29 atoms): 11 s on 4 vCPUs (AMD EPYC).", "r²SCAN single point (29 atoms, 3×3×3 k-mesh, spin-polarised): 40 s on 4 vCPUs (AMD EPYC).", "r²SCAN single point, 2 runs (29 atoms, spin-polarised, light settings): 25 s (5×5×5 k-mesh) and 60 s (6×6×6 k-mesh) on 16 vCPUs (Intel Xeon).", "r²SCAN relaxation, 3 runs (spin-polarised): from 14 s (29 atoms, 5×5×5 k-mesh, 5 steps) to 3.0 min (58 atoms, 64 k-points, 10 steps) on 16 vCPUs (Intel Xeon), summing to 3.9 min.", "r²SCAN single point (29 atoms, 6×6×6 k-mesh, light settings): 15 s on 4 vCPUs (Intel Xeon).", "r²SCAN single point, 16 runs (spin-polarised): from 8 s (29 atoms, 5×5×5 k-mesh, light settings) to 1.8 min (29 atoms, 6×6×6 k-mesh, light settings) on 16 vCPUs, summing to 7.8 min.", "r²SCAN single point with band energies (29 atoms, 7×7×7 k-mesh, bands at 47 k-points, spin-polarised): 43 s on 16 vCPUs (Intel Xeon).", "r²SCAN single point with density of states (29 atoms, 4×4×4 k-mesh, 8×8×8 k-mesh for the density of states, spin-polarised): 29 s on 16 vCPUs (Intel Xeon).", "r²SCAN+SOC single point with density of states (29 atoms, 4×4×4 k-mesh, 8×8×8 k-mesh for the density of states): 2.2 min on 16 vCPUs (Intel Xeon).", "Together these used 4.5 vCPU-hours."]}}